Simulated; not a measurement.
{"formula": "Cu2AuPSe4", "space_group": "I-42m", "property": "Bader charges", "method": {"name": "r²SCAN, with Bader's analysis of the density", "program": "our DFT code", "known_error": "In our tests on over 100 crystals, our DFT code's and VASP's mean charges of an element differed by 0.01 e in the median, and by about 0.3 e at most, in perchlorates, where our DFT code's match a calculation with all the electrons."}, "notes": ["A Bader charge is not an oxidation state: in a salt it's usually smaller, and in an alloy it also counts how the atoms share the space.", "Our own script averages the atoms' charges, and gives any maximum of the density on a bond between two like atoms of a non-metal or metalloid to those atoms.", "The values leave out spin–orbit coupling.", "The remaining notes are on the crystal's structure and ground state.", "The ground state's two gaps alone don't show whether spin–orbit coupling has inverted the bands.", "r²SCAN puts Cu's and Ag's filled d levels too high, so such a compound's gap is typically 0.6 to 1.1 eV too narrow, and can close."], "values": {"mean_charges_e": {"Cu": 0.44, "Au": 0.06, "P": 0.44, "Se": -0.34}, "mean_basin_volumes_Å3": {"Cu": 14.8, "Au": 25.8, "P": 16.4, "Se": 25.2}}, "structure": {"cell": {"a": 5.71, "c": 10.594}, "sites": [["Cu", "4d", 0, 0.5, 0.25], ["Au", "2a", 0, 0, 0], ["P", "2b", 0, 0, 0.5], ["Se", "8i", 0.2255, 0.2255, 0.3706]], "relaxed_in": "r²SCAN", "starting_structure": "a calculated one from the Alexandria database"}, "ground_state": {"method": "r²SCAN", "program": "our DFT code", "energy_above_hull_meV_per_atom": 58, "magnetic_order": "none"}, "run_times": {"this_property": ["Our DFT code, r²SCAN single point with Bader charges (8 atoms, 600 k-points): 29 s on 4 vCPUs (AMD EPYC)."]}}